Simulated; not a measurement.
{"formula": "MgVO3", "space_group": "Cmcm", "property": "lattice thermal conductivity", "of": {"temperature_K": 600}, "method": {"name": "the phonons' Boltzmann equation with three-phonon, four-phonon and isotope scattering but none by spins, and wave-like tunnelling between branches, on forces from r²SCAN+U", "program": "The DFT code, phono3py 4.13 and FourPhonon 1.3, with our own scripts for the force constants"}, "notes": ["The conductivity is a mean over directions, for the perfect lattice as it is at 0 K, whether or not that survives to this temperature.", "The force constants were fitted to the forces in 64 randomly displaced supercells, with Born charges found by perturbation theory with PBEsol+U, on the crystal as relaxed in that.", "The strongest bonds set the cubic forces' share, which says little of a loosely held atom.", "The carriers' medians are weighted by the heat that each mode carries, and that of the free path needn't be the product of the other two. These medians follow whichever modes still carry the heat, so more scattering can raise them.", "Branches are counted from the lowest at each wavevector.", "The phonons' mesh has 810 wavevectors, and a listed mode's share of the heat is that of all its equivalent wavevectors together. The modes nearest Γ also stand for the longer waves that the mesh misses, so their shares, and those of the lowest frequencies, depend on the mesh. The four-phonon rates are sampled at random, so the lifetime and share of a mode that is scattered mostly that way can be far off.", "Tunnelling between branches is in the conductivity, and is left out of the shares of the heat and of the medians. Tunnelling isn't calculated again for any figure in grains, with one isotope or without four-phonon scattering.", "The grains' walls are taken to scatter every phonon.", "The heat capacity and the diffusivity too are the vibrations' alone.", "Wavevectors q are in the reciprocal axes of the conventional cell.", "The remaining notes are on the crystal's structure and ground state.", "r²SCAN+U can choose the wrong magnetic order, or give one to a crystal that really has none.", "A U can give moments to a compound with one d electron that really has none, as it does the metal SrVO₃, and VO₂, whose ions really pair."], "caution": "Some of these results are doubtful; see the notes after them.", "values": {"conductivity_W_per_m_K": 5.6, "conductivity_by_axis_W_per_m_K": {"a": 6.1, "b": 4.4, "c": 6.3}, "isotopically_pure_conductivity_W_per_m_K": 5.6, "conductivity_in_100_nm_grains_W_per_m_K": 4.3, "lattice_thermal_diffusivity_mm2_per_s": 2.1, "isochoric_heat_capacity_MJ_per_m3_K": 2.7, "heat_carriers": {"median_free_path_nm": 20, "median_speed_km_per_s": 3.8, "median_lifetime_ps": 4.9, "percent_of_heat_capacity_that_carries_half_the_heat": 0.88}, "frequency_below_which_heat_is_carried_cm-1": {"50%": 73, "90%": 485}, "percent_of_heat_by_frequency_cm-1": {"0 to 100": 63, "100 to 200": 11, "200 to 300": 8, "300 to 400": 5, "400 to 500": 4, "500 to 600": 6, "over 600": 3}, "percent_of_heat_by_branch": {"1": 18, "2": 34, "3": 15, "4": 3, "5": 3, "6": 1, "7 to 30": 26}, "modes_that_carry_the_most_heat": [{"branch": 2, "at": "q = (1/9, 1/5, 1/9)", "equivalent_wavevectors": 8, "frequency_cm-1": 60, "speed_km_per_s": 5.3, "lifetime_ps": 18, "percent_of_heat": 4.2}, {"branch": 2, "at": "q = (1/9, 0, 1/9)", "equivalent_wavevectors": 4, "frequency_cm-1": 57, "speed_km_per_s": 5.4, "lifetime_ps": 29, "percent_of_heat": 4.0}, {"branch": 3, "at": "q = (1/9, 0, 0)", "equivalent_wavevectors": 2, "frequency_cm-1": 61, "speed_km_per_s": 8.3, "lifetime_ps": 14, "percent_of_heat": 2.7}, {"branch": 3, "at": "q = (0, 0, 1/9)", "equivalent_wavevectors": 2, "frequency_cm-1": 63, "speed_km_per_s": 8.3, "lifetime_ps": 12, "percent_of_heat": 2.3}, {"branch": 2, "at": "q = (0, 1/5, 1/9)", "equivalent_wavevectors": 4, "frequency_cm-1": 44, "speed_km_per_s": 4.7, "lifetime_ps": 22, "percent_of_heat": 2.2}, {"branch": 3, "at": "q = (0, 1/5, 0)", "equivalent_wavevectors": 2, "frequency_cm-1": 53, "speed_km_per_s": 7.9, "lifetime_ps": 12, "percent_of_heat": 2.0}, {"branch": 3, "at": "q = (1/9, 1/5, 0)", "equivalent_wavevectors": 4, "frequency_cm-1": 72, "speed_km_per_s": 7.4, "lifetime_ps": 7.9, "percent_of_heat": 2.0}, {"branch": 2, "at": "q = (1/9, 1/5, 0)", "equivalent_wavevectors": 4, "frequency_cm-1": 44, "speed_km_per_s": 4.7, "lifetime_ps": 19, "percent_of_heat": 1.9}], "heat_capacity_weighted_anharmonic_linewidth_percent_of_frequency": 4.1, "that_linewidth_without_four_phonon_scattering_percent": 2.6, "cubic_forces_at_classical_thermal_displacements_percent_of_harmonic": 21, "four_phonon_percent_of_heat_carrying_phonons_scattering": 33, "tunnelling_percent_of_conductivity": 10}, "structure": {"cell": {"a": 5.258, "b": 10.104, "c": 5.229}, "sites": [["Mg", "4c", 0, 0.0743, 0.25], ["V", "4c", 0, 0.4294, 0.25], ["O", "4c", 0, 0.2663, 0.25], ["O", "8e", 0.2623, 0, 0]], "relaxed_in": "r²SCAN+U (U = 1 eV on V)", "starting_structure": "a measured one from the Crystallography Open Database"}, "ground_state": {"method": "r²SCAN+U", "program": "dft", "energy_above_hull_meV_per_atom": 0, "magnetic_order": "antiferromagnetic", "kind_of_order_is_decided_in_this_method": false}, "notes_on_the_results": {"notes": ["The forces are those of the antiferromagnetic state that was calculated, at 0 K. Its spins or orbitals then have less symmetry than the crystal, so the fit averages the force constants over their domains, and misses the harmonic forces by 0.7%. Heat that the spins carry is left out, and so is their scattering of phonons. That scattering would lower the lattice's part, above all where the spins are disordered. In our test at 300 K, MnF₂, MnO and MnTe, and NiO and Fe₂O₃ with a U, came out at 0.7 to 1.4 times their measured conductivities, but Cr₂O₃ at 3.4 times.", "The conductivity would be 59% higher without four-phonon scattering, and 1% lower in the relaxation-time approximation.", "Our own correction for the longest sound waves, which phono3py's mesh samples poorly, gives 11% of the conductivity.", "At 600 K its phonons are strongly damped. Heat then also shifts their frequencies, which is left out, and can change the value by a third or more.", "A separate calculation of its harmonic spectrum, by frozen waves, found no imaginary mode at its own wavevectors.", "The remaining notes are on the crystal's structure and ground state.", "The crystal's relaxation began in space group Cmc2_1 with 10 atoms in the primitive cell, and ended within 0.03 Å of the higher symmetry of space group Cmcm.", "The magnetic order is undecided, since the lowest states are too close to rank with confidence.", "The gap depends on the order: in r²SCAN+U and on the same k-points, another state, with a net moment of 1.0 μB per formula unit, has a gap that is 0.14 eV narrower."], "on_the_method": {"known_error": "In our test of r²SCAN near 300 K on 7 crystals with such strongly damped phonons, it was typically a factor of 1.4 from the measured value, and mostly too low. None of those was a metal or a magnet, or held hydrogen."}}, "run_times": {"this_property": ["Drawing of randomly displaced supercells: 2 s on 4 vCPUs (AMD EPYC).", "r²SCAN+U single point, 68 runs (spin-polarised): from 24 s (60 atoms, 4 k-points) to 3.7 min (100 atoms, 4 k-points) on 16 vCPUs, summing to 87 min.", "PBEsol+U single point, 4 runs (20 atoms, spin-polarised): from 5 s (18 k-points, light settings) to 29 s (36 k-points) on 4 vCPUs, summing to 70 s.", "PBEsol+U single point (20 atoms, 150 k-points, spin-polarised): 17 s on 16 vCPUs (AMD EPYC).", "PBEsol+U search for the lowest filling of the orbitals, 2 runs (20 atoms, 8 k-points, spin-polarised, light settings): 6 to 7 s each on 4 vCPUs (AMD EPYC).", "PBEsol+U relaxation (20 atoms, 36 k-points, spin-polarised, 5 steps): 22 s on 16 vCPUs (AMD EPYC).", "PBEsol+U single point with band energies, 2 runs (20 atoms, 150 k-points, spin-polarised): 22 s (bands at 34 k-points) and 38 s (bands at 91 k-points) on 16 vCPUs.", "PBEsol+U DFPT permittivity and Born charges with their ground state (20 atoms, 60 k-points, 144-point k-mesh for the field's response in a reduced basis, spin-polarised): 2.2 min on 16 vCPUs (AMD EPYC).", "phono3py and FourPhonon, phonon Boltzmann transport with three-phonon scattering and randomly sampled four-phonon processes, after a fit of force constants to given forces (10 atoms, 810 three-phonon q-points): 3.0 min on 16 vCPUs (AMD EPYC).", "Together these used 25 vCPU-hours."]}}